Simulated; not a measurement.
{"material": "A free film of monoclinic (P2₁/c) ZrO2 with (001) faces, 6 layers of cations thick, in a 2×1 cell, at its crystal's own lattice, bare, doped with 1 × (1 Al for Zr and 1 F for O) in the cell", "series": ["A free film of ZrO2, 6 layers of cations thick, with 4 in each, at its crystal's own lattice, doped with 1 × (1 Al for Zr and 1 F for O) in the cell. What changes is the phase and its face.", "A free film of monoclinic (P2₁/c) ZrO2 with (001) faces, 6 layers of cations thick, in a 2×1 cell, at its crystal's own lattice, bare, doped with 1 × (a dopant's neutral group) in the cell. What changes is the dopant.", "A free film of a compound in the phase monoclinic (P2₁/c) with (001) faces, 6 layers of cations thick, in a 2×1 cell, at its crystal's own lattice, bare, doped with 1 × (1 Al for the host's cation and 1 F for O) in the cell. What changes is the compound."], "method": "Plane-wave PAW DFT in VASP 6.6.1, with static nuclei and a 600 eV cutoff, on a neutral periodic film of Zr23AlO47F with 14 Å of vacuum and a dipole correction. It was cut from the crystal's r²SCAN+rVV10 structure (indexed on a cell of 5.130, 5.234 and 5.291 Å at 90.0°, 99.1° and 90.0°), with a face of 10.259 × 5.234 Å at 90.0°. Energies are on a 1×2 k-mesh that is shifted off Γ. Levels are on a 1×2 one with Γ, which can miss a band's edge, and so are HSE06's energies, as differences from r²SCAN+rVV10's. One-shot HSE06 is HSE06's energy and levels on r²SCAN+rVV10's orbitals, without self-consistency. There is no vibrational energy, substrate or electrode. The cell has 24 cation sites, 4 in each layer, so the dopants aren't dilute. At each depth the learned potential PET-MAD, with an electrostatic term of ours, searched their sites and surroundings, from the undoped film's r²SCAN+rVV10 structure. The dopants stay in the named layers of cations, or for an anion beside them, and anything that only balances their charge may lie about a layer further. The middle is only 2 layers under a face's, so it isn't the bulk. It is both central layers, which dopants may share, so the sign of the vacuum's step there can depend on which the search took. r²SCAN+rVV10 relaxed the lowest few, with every atom free and steps from PET-MAD, and the other functionals' values are single points on the lowest that keeps the phase, or failing that the lowest. For the solution energy the undoped film takes up 1 cation of corundum and 1 HF and gives off 1 cation of monoclinic ZrO2 and 0.5 H2O, with molecules as free ones at 0 K. By our own mark, a doped film keeps its phase if the bonds of the half of its cations that lie furthest from the dopants are, as vectors, within 0.16 Å of the undoped film's on average.", "known_errors": ["r²SCAN+rVV10's segregation energies, against 4 estimated from annealed surfaces (Y in ZrO2 and Al2O3, Ca in MgO and Mg in Al2O3): 143% off on average (our mark is 50%), and 3 are too large in size; 4 of 4 have the right sign. This missed our marks. Their trends across dopants, and the solution energies, are unchecked.", "The crystals' ionisation energies in HSE06, one-shot or self-consistent, against 9 from photoemission on oxides and GaN: 7% off on average (our mark is 10%), and 3 are too large in size; the changes between them are 71% off (mark 50%), and 24 of 27 go the right way. This missed our marks.", "A search with twice the effort, from another seed, found a lower form, by over 0.05 eV a cell, in 3 of 35 of the dopants' depths that keep their phase. The largest gain was 1.05 eV a cell, or 70% of their mean solution energy.", "In PBEsol, Quantum ESPRESSO's energies for each area differ from VASP's by 1.1% on average, in 82 of our bare films.", "On average over the 319 of our bare ZrO2 films that had both, one-shot HSE06 differs from self-consistent HSE06 by 0.2% in the energy for each area, +0.05 eV (+0.6%) in the ionisation energy and +0.12 eV (+2.4%) in the gap.", "A dopant's own empty level may be further off. One-shot gaps are wider than self-consistent ones by 10% in TiO2, 32% in CeO2, and within 5% of them in our other compounds that had both.", "A doped film often has several nearly tied forms, and which is lowest can change the vacuum's step by 1 eV, or as much as its whole size."], "doubts": ["Some of these results are doubtful; see the notes after them."], "thickness_at_the_crystal's_density_nm": 1.57, "segregation_energy_eV_per_Al": {"about": "The film's energy with the dopants there, over that with them in its middle.", "in the top layer": {"r²SCAN+rVV10": -1.777, "r²SCAN": -1.749, "PBEsol": -1.602, "LDA": -1.709, "one-shot HSE06": -1.825, "methods_agree_on_the_sign": "yes"}, "in the second layer": {"r²SCAN+rVV10": -0.615, "r²SCAN": -0.609, "PBEsol": -0.52, "LDA": -0.517, "one-shot HSE06": -0.606, "methods_agree_on_the_sign": "yes"}}, "about_the_edges": "Against the vacuum beside each face. The film's own edges are its last filled and first empty levels, wherever in the film they lie.", "the_undoped_film's_own_edges_eV": {"r²SCAN+rVV10": {"top": {"ionisation_energy": 8.11, "electron_affinity": 3.84}, "bottom": {"ionisation_energy": 8.11, "electron_affinity": 3.84}, "gap": 4.27}, "one-shot HSE06": {"top": {"ionisation_energy": 8.86, "electron_affinity": 3.36}, "bottom": {"ionisation_energy": 8.87, "electron_affinity": 3.37}, "gap": 5.5}}, "about_the_sites": "Coordinations are Hoppe's effective ones, with their weighted bond lengths, and charges are Bader's.", "with_the_dopants": {"in the top layer": {"search": "PET-MAD relaxed 892 starts, of which 0 left the phase, and r²SCAN+rVV10 relaxed 6. Of PET-MAD's starts, 5 came from the forms that like dopants or hosts take. The others ended +0.09, +0.21, +0.21, +0.38 and +0.47 eV from this one.", "r²SCAN+rVV10_change_in_the_bonds_far_from_them_A": 0.01, "that_change_in_each_layer_from_the_top_A": [0.77, 0.26, 0.06, 0.02, 0.01, 0.01], "solution_energy_eV_per_Al": {"r²SCAN+rVV10": -1.557, "r²SCAN": -1.564, "PBEsol": -1.317, "LDA": -1.416, "one-shot HSE06": -1.511, "methods_agree_on_the_sign": "yes"}, "change_from_the_undoped_film_in_the_top's_vacuum_over_the_bottom's_eV": {"r²SCAN+rVV10": 0.02, "r²SCAN": 0.02, "PBEsol": 0.02, "LDA": 0.02}, "the_film's_own_edges_eV": {"r²SCAN+rVV10": {"top": {"ionisation_energy": 8.11, "electron_affinity": 3.82}, "bottom": {"ionisation_energy": 8.1, "electron_affinity": 3.8}, "gap": 4.29}, "one-shot HSE06": {"top": {"ionisation_energy": 8.88, "electron_affinity": 3.34}, "bottom": {"ionisation_energy": 8.86, "electron_affinity": 3.33}, "gap": 5.54}}, "r²SCAN+rVV10_sites": [{"what": "Al", "depth_under_the_top_layer_A": 0.11, "coordination": 3.9, "bond_A": 1.777, "bader_charge_e": 2.47}, {"what": "F", "depth_under_the_top_layer_A": -0.98, "distances_to_those_before_A": [4.22], "as": "1 F on 2 cations at 2.19 Å, -0.77 e"}]}, "in the second layer": {"search": "PET-MAD relaxed 578 starts, of which 1 left the phase, and r²SCAN+rVV10 relaxed 3. Of PET-MAD's starts, 6 came from the forms that like dopants or hosts take. The others ended +0.15 and +0.21 eV from this one.", "r²SCAN+rVV10_change_in_the_bonds_far_from_them_A": 0.01, "that_change_in_each_layer_from_the_top_A": [0.25, 0.26, 0.06, 0.02, 0.01, 0.01], "solution_energy_eV_per_Al": {"r²SCAN+rVV10": -0.396, "r²SCAN": -0.424, "PBEsol": -0.235, "LDA": -0.225, "one-shot HSE06": -0.292, "methods_agree_on_the_sign": "yes"}, "change_from_the_undoped_film_in_the_top's_vacuum_over_the_bottom's_eV": {"r²SCAN+rVV10": -0.04, "r²SCAN": -0.04, "PBEsol": -0.04, "LDA": -0.04}, "the_film's_own_edges_eV": {"r²SCAN+rVV10": {"top": {"ionisation_energy": 8.07, "electron_affinity": 3.75}, "bottom": {"ionisation_energy": 8.11, "electron_affinity": 3.79}, "gap": 4.32}, "one-shot HSE06": {"top": {"ionisation_energy": 8.82, "electron_affinity": 3.27}, "bottom": {"ionisation_energy": 8.86, "electron_affinity": 3.31}, "gap": 5.55}}, "r²SCAN+rVV10_sites": [{"what": "Al", "depth_under_the_top_layer_A": 3.07, "coordination": 5.6, "bond_A": 1.904, "bader_charge_e": 2.53}, {"what": "F", "depth_under_the_top_layer_A": 1.73, "distances_to_those_before_A": [1.85], "as": "1 F on 3 cations at 2.18 Å, -0.86 e"}]}, "in the middle": {"search": "PET-MAD relaxed 613 starts, of which 15 left the phase, and r²SCAN+rVV10 relaxed 3. Of PET-MAD's starts, 6 came from the forms that like dopants or hosts take. The others ended +0.04 and +0.05 eV from this one.", "r²SCAN+rVV10_change_in_the_bonds_far_from_them_A": 0.03, "that_change_in_each_layer_from_the_top_A": [0.11, 0.16, 0.25, 0.05, 0.02, 0.01], "solution_energy_eV_per_Al": {"r²SCAN+rVV10": 0.219, "r²SCAN": 0.185, "PBEsol": 0.284, "LDA": 0.292, "one-shot HSE06": 0.313, "methods_agree_on_the_sign": "yes"}, "change_from_the_undoped_film_in_the_top's_vacuum_over_the_bottom's_eV": {"r²SCAN": 0.11, "PBEsol": 0.1, "LDA": 0.11}, "the_film's_own_edges_eV": {"r²SCAN+rVV10": {"top": {"ionisation_energy": 8.17, "electron_affinity": 3.96}, "bottom": {"ionisation_energy": 8.05, "electron_affinity": 3.84}, "gap": 4.22}, "one-shot HSE06": {"top": {"ionisation_energy": 8.93, "electron_affinity": 3.48}, "bottom": {"ionisation_energy": 8.81, "electron_affinity": 3.36}, "gap": 5.45}}, "r²SCAN+rVV10_sites": [{"what": "Al", "depth_under_the_top_layer_A": 5.76, "coordination": 5.1, "bond_A": 1.907, "bader_charge_e": 2.52}, {"what": "F", "depth_under_the_top_layer_A": 4.5, "distances_to_those_before_A": [2.35], "as": "1 F on 2 cations at 2.26 Å, -0.83 e"}]}}, "r²SCAN+rVV10_structure_with_the_dopants_in_the_top_layer": {"cell_A": [[10.259, 0.0, 0.0], [0.0, 5.234, 0.0], [0.0, 0.0, 29.3]], "fractional_positions": {"O": "0.2022 0.7047 0.7617; 0.6778 0.6574 0.7578; 0.4473 0.1866 0.7552; 0.9231 0.6982 0.7086; 0.4313 0.6961 0.7035; 0.7173 0.1433 0.6993; 0.2449 0.2621 0.6827; 0.1963 0.7638 0.6727; 0.6981 0.6886 0.6678; 0.0042 0.2972 0.6614; 0.5056 0.2916 0.6564; 0.9771 0.8110 0.6134; 0.4772 0.7988 0.6117; 0.7803 0.2474 0.5990; 0.2829 0.2606 0.5934; 0.2424 0.7536 0.5847; 0.7469 0.7455 0.5820; 0.0440 0.2188 0.5688; 0.5516 0.1928 0.5669; 0.0180 0.7096 0.5225; 0.5166 0.7010 0.5219; 0.8220 0.2574 0.5066; 0.3234 0.2523 0.5043; 0.2829 0.7606 0.4952; 0.7853 0.7661 0.4927; 0.0882 0.3057 0.4775; 0.5890 0.3042 0.4766; 0.0589 0.8014 0.4303; 0.5661 0.7938 0.4296; 0.8621 0.2626 0.4165; 0.3642 0.2540 0.4153; 0.3241 0.7472 0.4069; 0.8263 0.7587 0.4020; 0.1258 0.2116 0.3877; 0.6246 0.2313 0.3860; 0.1258 0.7430 0.3361; 0.6241 0.7946 0.3322; 0.8931 0.2663 0.3297; 0.3802 0.1901 0.3263; 0.3840 0.7000 0.3219; 0.8799 0.7723 0.3113; 0.1630 0.2925 0.2944; 0.6564 0.3453 0.2924; 0.1069 0.7896 0.2451; 0.3955 0.8457 0.2400; 0.6748 0.8384 0.2390; 0.9044 0.2928 0.2383", "F": "0.1213 0.1842 0.7561", "Zr": "0.3067 0.9699 0.7301; 0.5705 0.4152 0.7230; 0.0984 0.5086 0.7186; 0.3538 0.5431 0.6415; 0.8630 0.5371 0.6388; 0.6301 0.0255 0.6306; 0.1316 0.0589 0.6284; 0.3928 0.9636 0.5511; 0.8927 0.9651 0.5507; 0.6693 0.4595 0.5390; 0.1733 0.4668 0.5380; 0.4344 0.5476 0.4610; 0.9338 0.5484 0.4607; 0.2122 0.0454 0.4482; 0.7144 0.0531 0.4475; 0.4734 0.9631 0.3717; 0.9786 0.9655 0.3694; 0.2593 0.4491 0.3577; 0.7448 0.4880 0.3570; 0.2529 0.9385 0.2816; 0.0128 0.5219 0.2772; 0.7878 0.0748 0.2730; 0.5396 0.6573 0.2722", "Al": "0.7664 0.8342 0.7191"}}, "notes_on_the_results": {"doubts": ["With the host's own atoms put back, the film with the dopants in the top layer relaxes in PET-MAD to 0.45 eV over the undoped film, so its values probably include a lasting rearrangement of the host."]}, "run_times": ["a crystal's r²SCAN+rVV10 relaxation in VASP, with steps from PET-MAD, 10 runs (12 to 24 atoms): 274 to 1,537 s each on 16 vCPUs (AMD EPYC, Intel Xeon).", "a search of the faces with the learned potential PET-MAD, 4 runs (36 to 72 atoms): 185 to 308 s each on 16 vCPUs (AMD EPYC, Intel Xeon).", "a film's r²SCAN+rVV10 relaxation in VASP, with steps from PET-MAD, 16 runs (36 to 72 atoms): 556 to 1,286 s each on 16 vCPUs (AMD EPYC, Intel Xeon).", "a crystal's r²SCAN+rVV10 relaxation in VASP, with steps from PET-MAD, 3 runs (10 to 12 atoms): 330 to 446 s each on 8 vCPUs (AMD EPYC, Intel Xeon).", "a search of the dopants' sites with the learned potential PET-MAD, 12 runs (72 atoms): 180 to 443 s each on 32 vCPUs (AMD EPYC, Intel Xeon).", "a search of the dopants' sites with the learned potential PET-MAD, 9 runs (72 atoms): 31 to 91 s each on 8 vCPUs (AMD EPYC, Intel Xeon).", "a film's single points in VASP, in r²SCAN+rVV10, r²SCAN, PBEsol and the LDA, with Bader's charges by critic2, 4 runs (72 atoms): 1,340 to 2,114 s each on 16 vCPUs (AMD EPYC).", "a film's one-shot HSE06 single point in VASP, after one in r²SCAN+rVV10, 4 runs (72 atoms): 822 to 1,255 s each on 16 vCPUs (AMD EPYC, Intel Xeon).", "a crystal's single points in VASP, in r²SCAN+rVV10, r²SCAN, PBEsol and the LDA, with Bader's charges by critic2, 2 runs (10 to 24 atoms): 283 to 558 s each on 8 vCPUs (AMD EPYC).", "a crystal's one-shot HSE06 single point in VASP, after one in r²SCAN+rVV10 (24 atoms): 138 s on 16 vCPUs (AMD EPYC).", "a crystal's one-shot HSE06 single point in VASP, after one in r²SCAN+rVV10, 2 runs (10 to 12 atoms): 153 to 197 s each on 8 vCPUs (AMD EPYC).", "a crystal's single points in VASP, in r²SCAN+rVV10, r²SCAN, PBEsol and the LDA, with Bader's charges by critic2 (12 atoms): 179 s on 16 vCPUs (AMD EPYC).", "a molecule's r²SCAN+rVV10 relaxation in VASP, and its single points in the other functionals, 2 runs (2 to 3 atoms): 457 to 496 s each on 16 vCPUs (AMD EPYC)."]}